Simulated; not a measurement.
{"formula": "Y2Sc2CSb2", "space_group": "I4/mmm", "property": "optical response and colour of a metal", "method": {"name": "r²SCAN", "program": "dft", "known_error": "In our tests on 21 metals, its reflectance near 633 nm missed the measured one by 4 percentage points in the median, but by 19 to 28 in copper, TiN and AuAl₂, and in an earlier test by 38 in VN."}, "notes": ["The spectrum is that of independent particles, without local fields or spin–orbit coupling. The free electrons' damping isn't calculated, but taken as 0.1 eV. The transitions between bands are smeared by 0.1 eV, and their lifetimes, which would smooth peaks and dips, are left out.", "A reflectance is a flat surface's at normal incidence, and the colour is that of its mirror reflection in daylight. They and ε are means over polarisations. The film is free-standing and has that mean ε, and the sunlight is AM1.5G. The sphere is far smaller than the wavelength, and a value for a range is a mean over photon energy. The dip is the lowest clear local minimum from 390 to 750 nm, and its place is only rough.", "These are the figures of the magnetic order that is given, and can change much with that order. The plasma energy and colour can be far off if the moments are false.", "The lowest plasmon is taken as the first energy at which ε₁ rises through zero with an ε₂ under 2, or under 5 if that zero is sharp. The strongest peak of energy loss can lie far higher. Over 8 eV ε₁ often grazes zero, so the plasmon can be many eV wide, and another zero could have counted. Its energy hasn't been tested against measurement."], "caution": "The crystal's structure or ground state is in some doubt; see the notes after the results.", "values": {"unscreened_plasma_energy_of_free_electrons_eV": 2.83, "least_unscreened_plasma_energy_over_polarisations_eV": 2.67, "polarisation_of_plasmon_and_onset": "none, as they are those of the mean ε", "lowest_plasmon_eV": 15.59, "interband_onset_eV": null, "reflectance_percent": {"450 nm": 39, "550 nm": 32, "633 nm": 32, "650 nm": 33}, "permittivity_at_633_nm": {"ε1": 5.5, "ε2": 8.1}, "dip_in_reflectance": {"wavelength_nm": 600, "reflectance_percent": 32}, "interband_ε2": {"0.5 eV": 31, "0.75 eV": 20, "1 eV": 17, "1.25 eV": 12, "1.5 eV": 9.1, "2 eV": 7.9, "3 eV": 12, "5 eV": 11}, "colour_CIELAB": {"L*": 64, "a*": 2, "b*": -7, "C*": 7}, "sunlight_absorbed_by_an_opaque_piece_percent": 58, "daylight_through_a_10_nm_film_percent": 45, "width_of_hyperbolic_range_eV": 0.0, "absorption_of_a_small_sphere_in_water_um2_per_um3": {"400 to 700 nm": 12, "700 to 1350 nm": 9.5}, "mean_interband_ε2_from_800_to_2500_nm": 17}, "structure": {"cell": {"a": 4.486, "c": 15.729}, "sites": [["Y", "4e", 0, 0, 0.161], ["Sc", "4c", 0, 0.5, 0], ["C", "2a", 0, 0, 0], ["Sb", "4e", 0, 0, 0.3622]], "relaxed_in": "r²SCAN", "starting_structure": "a calculated one from the Alexandria database"}, "ground_state": {"method": "r²SCAN", "program": "dft", "energy_above_hull_meV_per_atom": 0, "magnetic_order": "ferromagnetic"}, "notes_on_the_results": {"notes": ["The free electrons' plasma energy is 2.83 eV (2.9 across c and 2.7 along c). The mean ε₁ first rises through zero at 1.25 eV, but with an ε₂ of 12 that is too damped to count as a plasmon. The lowest zero that is sharp, or has little loss, is the plasmon at 15.59 eV.", "Up to 8 eV, the mean ε₂ of the transitions between bands has local peaks of 14 at 3.2 eV and 11 at 4.9 eV. It is already over 1 at 0.3 eV, the lowest energy that is looked at, so no onset is given. A clear window, in which it stays under 1 just above the plasmon, is looked for only where the plasmon lies under 5 eV.", "The absorption of a small sphere of it in water has no strong, clear peak between 0.5 and 5 eV, but rises to 43 μm² per μm³ by 5 eV. The sphere's plasmon needs ε₁ near −3.5 and a small ε₂.", "From 4.99 eV to 6.15 eV, ε₁ is negative for one polarisation and positive for another, and that is the widest of several such stretches. But to count as hyperbolic it has to be larger in size than ε₂ in both, and no such range is 0.05 eV wide. Within that stretch it comes nearest at 5.30 eV, where ε is −1.5 + 9.5i across c and 1.3 + 8.7i along c.", "The remaining notes are on the crystal's structure and ground state.", "DFT often gives a metal weak moments that the real one lacks, so this one's may not be real."]}, "run_times": {"this_property": ["r²SCAN single point with independent-particle optics (7 atoms, 576 k-points, 65 empty bands, k·p interpolation between the k-points, spin-polarised): 11 min on 4 vCPUs (AMD EPYC)."]}}